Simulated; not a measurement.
{"step": "CHNH2* → CHNH* + H*", "face": "Ti₅Si₃(0001)", "about": "Part of a network of reactions for the thermal atomic layer deposition of Ti5Si3 on itself. The slab was cut from the crystal at rev-vdW-DF2's lattice (a = 7.444, c = 5.105 Å), and is 7.7 Å thick, with its lowest 53% of atoms held and Si and Ti outermost. In rev-vdW-DF2 it had the lowest surface energy of 13 endings of 3 low-index faces that aren't polar, each in its smallest cell, at chemical potentials midway between those of the film's equilibria with its two neighbouring solids. It's a magnet in rev-vdW-DF2, with up to 0.3 μB on an atom, and the learned potentials that proposed its structures take no spin. In rev-vdW-DF2's tests of this slab with Cl, CO and an adatom, a finer k-mesh than the energies' moved an energy of adsorption by up to 0.005 eV (0.2%), and more held layers by 0.08 eV (3.8%), where the percentages are of those energies' mean size. The moments lie in the slab's held underside, and the calculated crystal has none. They vary by a few μB a cell with the method and the k-mesh, at little cost in energy. r²SCAN+rVV10 would make the clean slab a stronger magnet, and 10 meV an atom lower than without spin, but that state isn't used.", "method": "Plane-wave PAW DFT in our DFT code. rev-vdW-DF2 made the structures and vibrations, from starts that learned potentials proposed, and r²SCAN+rVV10, optB88-vdW and RPBE are single points on those structures. optB88-vdW is close kin to rev-vdW-DF2, so their agreement shows little, and RPBE has no dispersion, so it binds large fragments too weakly. A star marks what is adsorbed. Each fragment is alone in its cell on a clean face, where a film that grows is crowded and rough. Energies are electronic, with no zero-point energy unless they say so. The slab is Ti54Si36, with its lowest 48 atoms held, in a cell of 1.44 nm² by 22.5 Å, with a dipole correction. Its k-mesh is 2×2 shifted for structures and 3×3 shifted for energies, which are extrapolated from a Gaussian smearing of 0.2 eV. Each energy had a search for lower electronic states. rev-vdW-DF2's also tested for a magnet, and the other methods have spin only where it found one. Wavenumbers are with the slab held still, so by the reduced mass the stretch of a bond to one of its atoms is too low, by up to about half where that atom is much the lighter. Reactants and products are each at their lowest found, and apart, from runs that aren't among those timed here. Atoms count as bonded within 1.22 times the sum of their covalent radii plus 0.1 Å, and hollows of different stacking aren't told apart.", "search": "The learned potential PET-MAD began 18 scans and 40 guesses with the bonds half made, and refined the lowest, which it also tried at 24 other places. Another learned potential climbed from 32 copies of the lowest tops. DFT tried 3 of the lowest paths, and a lower one may exist. Moves between sites and conformers are taken to be faster than the step. One calculator jumped between all these structures, which is the likely cause of any warning on its trajectory's energy.", "known_errors": ["Against 15 barriers of small molecules on Ru, Rh, Ir and NiAl, derived from measurements (three are those of functionals that match molecular beams, one of them RPBE), the mean absolute error was 0.41 eV (46% of the mean size) in rev-vdW-DF2, 0.50 (55%) in r²SCAN+rVV10, 0.35 (39%) in optB88-vdW and 0.16 (18%) in RPBE. On average rev-vdW-DF2 put the 7 from the gas 0.56 eV (77%) too low, the 5 splittings on the surface 0.29 eV (31%) too low and the 3 recombinations 0.28 eV (22%) too high. In rev-vdW-DF2, 29 differences between them of over 0.2 eV (0.87 on average) were 58% off, and 86% had the right sign. So rev-vdW-DF2 missed our pass mark (0.2 eV and 25%, with differences under 50% off and 85% right in sign). RPBE met it. Trends between faces are barely tested. No measured case had a halogen, a precursor or a large ligand, or was on Mo or a silicide.", "A random 162 steps were searched again on PET-MAD alone, about three times as hard and from another seed. In rev-vdW-DF2 its top was over 0.1 eV lower (about 14% of a typical barrier) in 24, and that much higher in 11. Only 10 of the lower ones were converged saddles that lead to the products, and those were at most 0.5 eV lower.", "As a test of the program alone, VASP made r²SCAN+rVV10 single points on the same structures for 1099 steps of smaller fragments without spin. Its barriers differed from our DFT code's by a mean 0.004 eV (0.6% of their mean size), and by at most 0.03."], "outcome": "The top is a saddle that was converged on DFT's forces, with a negative curvature along its mode. DFT relaxations from its two sides gave the structures before and after it. Those could stop at 0.05 eV/Å, so either may be a shelf and no true minimum.", "top_above_the_reactants_eV": {"rev-vdW-DF2": 1.11, "r²SCAN+rVV10": 1.2, "optB88-vdW": 1.15, "RPBE": 1.23, "range": "0.12 eV, 10% of their mean size (0.09 eV without RPBE)"}, "reaction_energy_eV": {"rev-vdW-DF2": -1.74, "r²SCAN+rVV10": -1.79, "optB88-vdW": -1.73, "RPBE": -1.5, "range": "0.29 eV, 17% of their mean size (0.06 eV without RPBE)", "signs": "agree"}, "rates": {"about": "By transition-state theory, at kT/h over the highest in free energy of the top and the two sides, with no tunnelling, diffusion or count of equivalent paths. Where two fragments meet, a constant is per site, and is to be multiplied by both coverages. The adsorbate's atoms vibrate harmonically on a rigid slab, with imaginary modes and those under 50 cm⁻¹ raised to that, which understates the entropy of what is loosely bound.", "°C": [200, 300, 400], "forward": {"rev-vdW-DF2_zero_point_change_to_the_top_eV": -0.12, "rev-vdW-DF2_prefactor_over_the_top_at_300_°C_per_s": "6.9e+12", "log10_rate_constant_per_s": {"rev-vdW-DF2": [2.2, 4.1, 5.4], "r²SCAN+rVV10": [1.3, 3.4, 4.8], "optB88-vdW": [1.9, 3.8, 5.2], "RPBE": [1.0, 3.1, 4.6], "range": [1.2, 1.0, 0.8], "range_without_RPBE": [0.9, 0.7, 0.6]}}, "backward": {"rev-vdW-DF2_zero_point_change_to_the_top_eV": 0.0, "rev-vdW-DF2_prefactor_over_the_top_at_300_°C_per_s": "1.3e+13", "log10_rate_constant_per_s": {"rev-vdW-DF2": [-17.3, -12.0, -8.2], "r²SCAN+rVV10": [-18.7, -13.1, -9.2], "optB88-vdW": [-17.5, -12.1, -8.3], "RPBE": [-15.9, -10.8, -7.2], "range": [2.8, 2.3, 2.0], "range_without_RPBE": [1.4, 1.1, 1.0]}}}, "in_rev-vdW-DF2": {"apart": {"CHNH2*": "C to 3 Ti; H to 1 Ti; N to 1 Ti", "CHNH*": "C to 1 Si and 2 Ti; N to 3 Ti", "H*": "H to 3 Ti"}, "along_the_path": {"before": {"eV_against_the_top_on_the_structures_mesh": -0.17, "parting_N3–H4_Å": 1.04, "bonded": "C to 1 Si and 2 Ti; N to 2 Ti"}, "top": {"eV_against_the_top_on_the_structures_mesh": 0.0, "parting_N3–H4_Å": 1.15, "bonded": "C to 1 Si and 2 Ti; N to 3 Ti; H to 1 Ti"}, "after": {"eV_against_the_top_on_the_structures_mesh": -1.48, "parting_N3–H4_Å": 2.53, "bonded": "C to 1 Si and 2 Ti; N to 3 Ti; H to 1 Si and 1 Ti"}}, "at_the_top": {"bonds_to_the_slab_Å": {"C1–Si(s)": [1.96], "C1–Ti(s)": [2.22, 2.29], "N3–Ti(s)": [2.17, 2.4, 2.48], "H4–Ti(s)": [2.12]}, "own_bonds_Å": {"C1–H2": 1.1, "C1–N3": 1.48, "N3–H4": 1.15, "N3–H5": 1.03}, "bader_charge_e": -1.26, "bader_charges_e": {"C1": -0.72, "H2": 0.05, "N3": -1.18, "H4": 0.19, "H5": 0.4}, "work_function_eV": {"clean": 4.54, "with_it": 4.11}, "d_band_centre_of_the_bonded_atoms_when_clean_eV": 0.95, "moment_of_the_cell_μB": {"clean": 2.07, "with_it": 1.63}, "largest_move_of_a_slab_atom_Å": 0.22, "wavenumbers_cm-1": "281i 214 243 330 492 518 627 852 1021 1159 1211 1453 1499 3008 3306", "structure_Å": "C1 0.00 0.00 1.32; H2 0.39 -0.16 2.33; N3 -1.15 0.92 1.29; H4 -2.16 0.36 1.19; H5 -1.27 1.43 2.18; Ti(s) -1.29 -1.12 -0.10; Ti(s) 0.26 1.76 -0.12; Si(s) 1.21 -0.60 -0.11; Ti(s) -2.76 1.73 -0.31"}}, "doubts": ["Some of these results are doubtful; see the notes after them."], "notes_on_the_results": {"doubts": ["CHNH2* has no spin in r²SCAN+rVV10, which would make the slab a stronger magnet. Its energy includes rev-vdW-DF2's change with spin less the clean slab's, of -0.02 eV.", "CHNH2* had the program's warning on its electronic state: unconfirmed state.", "CHNH* has no spin in r²SCAN+rVV10, which would make the slab a stronger magnet. Its energy includes rev-vdW-DF2's change with spin less the clean slab's, of -0.01 eV.", "CHNH* had the program's warning on its electronic state: unconfirmed state.", "H* has no spin in r²SCAN+rVV10, which would make the slab a stronger magnet. Its energy includes rev-vdW-DF2's change with spin less the clean slab's, of -0.03 eV.", "H* had the program's warning on its electronic state: changed order, unconfirmed state.", "The top has no spin in r²SCAN+rVV10, which would make the slab a stronger magnet. Its energy includes rev-vdW-DF2's change with spin less the clean slab's, of -0.03 eV.", "The top had the program's warning on its electronic state: changed order, unconfirmed state."]}, "run_times": ["a search for a fragment's poses with the learned potential PET-MAD (95 atoms): 291 s on 16 vCPUs (Intel Xeon).", "a search for a step's saddles with the learned potential PET-MAD (95 atoms): 1,253 s on 16 vCPUs (AMD EPYC).", "rev-vdW-DF2 search for a saddle and its ends in our DFT code, with the learned potential PET-MAD choosing the steps (95 atoms): 3,121 s on 16 vCPUs (AMD EPYC).", "rev-vdW-DF2 relaxation of a slab in our DFT code (90 atoms): 360 s on 16 vCPUs (AMD EPYC).", "rev-vdW-DF2 single point on a slab in our DFT code, with a search for lower electronic states, 5 runs (90 to 95 atoms): 161 to 2,903 s each on 16 vCPUs (AMD EPYC, Intel Xeon).", "r²SCAN+rVV10 single point on a slab in our DFT code, with a search for lower electronic states, 2 runs (90 to 95 atoms): 187 to 352 s each on 16 vCPUs (AMD EPYC, Intel Xeon).", "optB88-vdW single point on a slab in our DFT code, with a search for lower electronic states, 2 runs (90 to 95 atoms): 1,205 to 1,603 s each on 16 vCPUs (AMD EPYC, Intel Xeon).", "RPBE single point on a slab in our DFT code, with a search for lower electronic states, 2 runs (90 to 95 atoms): 799 to 3,856 s each on 16 vCPUs (AMD EPYC, Intel Xeon).", "searches for saddles and their ends with a learned potential, and not DFT (95 atoms): 6 s on one shared H100.", "rev-vdW-DF2 force constants of an adsorbate by finite differences in our DFT code (95 atoms): 3,253 s on 16 vCPUs (Intel Xeon)."]}